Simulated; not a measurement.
{"material": "Cmcm TiSi₂(010) on Fm-3m Co₂MnAl(100)", "family": "joints between two conductors", "design": {"substrate": "Co2MnAl", "film": "TiSi2 Cmcm", "fit": 1}, "method": "One abrupt interface between two stoichiometric slabs in vacuum, at 0 K, with the film strained to the substrate. Indices are on the axes of each space group's standard setting. Each crystal was relaxed beforehand in r²SCAN+rVV10 in VASP. The learned potential PET-MAD ranked its faces and endings, and with D3 chose the arrangement, and but for magnetic metals and some other magnets set the film's thinning and inner displacements and each slab's far face, which DFT holds as they are. r²SCAN+rVV10 in our DFT code (PAW, 480 eV, dipole correction) relaxed up to 6 Å on each side of the interface, and the same atoms of each slab alone, for up to three pairs of endings. The values are those of the pair with the highest work of separation less the cost of its two cuts, which is the potential's less what the bare slabs gain in DFT.", "check_against_measurements": {"summary": "The works were compared with published values for 30 pairs. The 6 pairs of solid elements, whose values rest on estimated surface energies, were 0.27 J/m² off (root mean square), but the 24 of a metal on a carbide, nitride or boride, mostly measured as liquid drops and then raised by 28% (the median by which the solid metals' calculated surface energies exceed their liquids' measured surface tensions), were 1.3 J/m² too high on average, and their differences hardly beat predicting none (1.15 against 1.26 J/m²). The work functions of 41 faces, nearly all of elements, were 0.31 eV off, and 0.11 eV too low on average. Works between other compounds, and the distance, are unchecked. About a fifth of the library was added after this comparison: most of its magnets, ordered alloys and semimetals, every crystal of over 24 atoms, and those with Pr, Nd or a noble gas.", "properties": {"work of separation": {"bar": "missed, with an error in a change of 1.18 J/m², against a bar of 0.45 and 1.44 for predicting no change", "least_change_taken_as_resolved": "1.45 J/m²"}, "contact potential": {"bar": "missed, with an error in a change of 0.41 eV, against a bar of 0.30 and 0.82 for predicting no change", "least_change_taken_as_resolved": "0.45 eV"}}}, "warnings": ["r²SCAN often makes a magnetic metal's moments too large, as it may Co₂MnAl's.", "Nothing tests how far the two crystals would react in time, or whether this interface could be grown. Other faces, endings or oxygen contents can give very different values."], "substrate": {"formula": "Co2MnAl", "space_group": "Fm-3m", "lattice_lengths_A": [5.646, 5.646, 5.646], "face": "(100)", "cells_in_the_ending": 1, "outer_planes_before_relaxing": "Co₂, MnAl at 1.4 Å, Co₂ at 2.8 Å", "on_the_relaxed_bare_face": "each element's outermost atom lies at a depth of 0.0 Å for Co, 1.6 Å for Al and 1.6 Å for Mn", "bare_work_function_eV": 4.37}, "film": {"formula": "TiSi2", "space_group": "Cmcm", "lattice_lengths_A": [3.522, 13.501, 3.563], "face": "(010)", "cells_in_the_ending": 1, "outer_planes_before_relaxing": "Si₂, Ti at 2.0 Å, Si at 2.6 Å", "on_the_relaxed_bare_face": "each element's outermost atom lies at a depth of 0.0 Å for Si and 2.1 Å for Ti", "note": "The lattice lengths are the unstrained crystal's, and the bare levels the strained film's.", "bare_work_function_eV": 5.29}, "fit": "5 cells of TiSi₂(010) on 4 of Co₂MnAl(100), with [10-2] along [011], in 63.7 Å² and 140 atoms; the film is strained by +1.4% and +0.2% in the plane and −0.3% along its normal", "values": {"work_of_separation_J_per_m2": 4.76, "shortest_distance_across_A": 2.12, "contact_potential_eV": 0.92}, "standard_errors": {"work_of_separation_J_per_m2": 0.29, "contact_potential_eV": 0.8, "shortest_distance_across_A": 0.05}, "definitions": {"work_of_separation_J_per_m2": "The energy to part the interface into two relaxed slabs, with the film still strained.", "shortest_distance_across_A": "The shortest distance between an atom of the substrate and one of the film.", "contact_potential_eV": "The film's work function less the substrate's, on the bare faces that join.", "standard_errors": "Rough allowances for tied endings, a field in a slab, charge in r²SCAN's bands or a semimetal's gap on the k-mesh. They aren't statistical, and leave out the method's own error."}, "search": ["the learned potential PET-MAD, with D3's dispersion, relaxed 48 placings of 6 pairs of endings, and has a work of separation of 4.16 J/m² for this one", "Co₂MnAl ends, before relaxing and in one cell of its face, in Co₂, MnAl at 1.4 Å, Co₂ at 2.8 Å", "TiSi₂ ends, before relaxing and in one cell of its face, in Si₂, Ti at 2.0 Å, Si at 2.6 Å", "the potential has no spin, and was given Ni in place of Co and Cr in place of Mn", "in the search, magnetic Co₂MnAl kept its bulk's structure throughout"], "other_endings": ["in the same DFT with TiSi₂ ending in Si, Ti at 0.6 Å, Si₂ at 2.6 Å, which ranks 0.47 J/m² behind: contact potential −0.11 eV and work of separation 4.18 J/m², with a bare work function of 4.26 eV for TiSi₂ and Si–Co nearest across (its joined cell's furthest atom, of Co, moved 0.77 Å)", "in the same DFT with TiSi₂ ending in Ti, Si at 0.6 Å, Si at 2.2 Å, Ti at 2.8 Å, which ranks 0.53 J/m² behind: contact potential −0.68 eV and work of separation 4.20 J/m², with a bare work function of 3.69 eV for TiSi₂ and Ti–Co nearest across (its joined cell's furthest atom, of Si, moved 1.24 Å; less sure, for a rearranged joined cell)", "another pair of endings ties with the first, in this ranking or in the potential's alone, so its values could have come first"], "bonding": "shortest distance across 2.12 Å (Si–Co, the film's atom first); contacts within 1.17 times their covalent radii and 0.7 Å of both atoms' shortest: Si–Co 37.6 per nm² at 2.12–2.45 Å, Si–Mn 3.1 per nm² at 2.75–2.76 Å", "magnetism": ["bulk Co₂MnAl is ferromagnetic, with 0.8 µB on Co and 2.9 µB on Mn and 4.1 µB for each formula unit, which came lowest from 10 collinear starts in VASP's r²SCAN before it was relaxed, by 54 meV for each magnetic atom; longer and non-collinear orders weren't tried, and the real crystal's may differ", "in our DFT code's spheres, which differ from VASP's, its magnetic atoms nearest the interface have 0.7 to 0.8 µB on Co, against 1.9 µB on Co at the bare face; inside the slab they have 2.8 µB on Mn and 0.9 µB on Co", "with spins started as in the bulk, the joined cell has 90.6 µB, and its parts 99.6"], "moments_of_the_structures_atoms_bohr_magnetons": [3.65, -0.08, 1.12, 1.12, 2.84, -0.1, 0.88, 0.88, 2.84, -0.1, 0.88, 0.88, 2.84, -0.1, 0.98, 0.99, 3.25, -0.08, 0.77, 0.77, 3.65, -0.08, 1.12, 1.11, 2.84, -0.1, 0.88, 0.88, 2.84, -0.1, 0.88, 0.88, 2.84, -0.1, 0.98, 0.99, 3.0, -0.08, 0.77, 0.79, 3.65, -0.08, 1.11, 1.12, 2.84, -0.1, 0.88, 0.88, 2.84, -0.1, 0.87, 0.88, 2.84, -0.1, 0.99, 0.97, 2.95, -0.08, 0.69, 0.77, 3.65, -0.08, 1.11, 1.11, 2.84, -0.1, 0.88, 0.88, 2.84, -0.1, 0.87, 0.88, 2.84, -0.1, 0.98, 0.97, 3.05, -0.08, 0.69, 0.77, 0.02, 0.0, -0.0, -0.0, -0.0, 0.0, -0.01, 0.0, -0.0, -0.08, -0.02, -0.02, -0.01, 0.0, -0.0, -0.01, 0.0, 0.0, -0.01, 0.0, 0.0, 0.0, -0.02, -0.01, -0.02, 0.0, -0.0, -0.01, -0.0, 0.0, 0.0, 0.0, 0.0, 0.03, -0.01, -0.01, -0.0, 0.0, 0.0, -0.0, 0.0, 0.0, -0.01, 0.0, -0.0, 0.03, -0.02, -0.02, 0.01, 0.0, -0.0, 0.01, -0.0, 0.0, 0.01, 0.0, 0.01, -0.0, -0.01, -0.02], "structure": {"cell_A": [[7.984, 0.0, 0.0], [0.0, 7.984, 0.0], [0.0, 0.0, 40.32]], "symbols": "Mn Al Co Co Mn Al Co Co Mn Al Co Co Mn Al Co Co Mn Al Co Co Mn Al Co Co Mn Al Co Co Mn Al Co Co Mn Al Co Co Mn Al Co Co Mn Al Co Co Mn Al Co Co Mn Al Co Co Mn Al Co Co Mn Al Co Co Mn Al Co Co Mn Al Co Co Mn Al Co Co Mn Al Co Co Mn Al Co Co Ti Si Si Ti Si Si Ti Si Si Ti Si Si Ti Si Si Ti Si Si Ti Si Si Ti Si Si Ti Si Si Ti Si Si Ti Si Si Ti Si Si Ti Si Si Ti Si Si Ti Si Si Ti Si Si Ti Si Si Ti Si Si Ti Si Si Ti Si Si", "substrate_atoms": 80, "positions_from_the_learned_potential_A": [[2.0, 2.0, 7.26], [0.0, 0.0, 7.26], [2.0, -0.0, 8.67], [-0.0, 2.0, 8.67], [0.0, 0.0, 10.08], [2.0, 2.0, 10.08], [-0.0, 2.0, 11.5], [2.0, -0.0, 11.5], [2.0, 2.0, 12.91], [0.0, 0.0, 12.91], [2.0, -0.0, 14.32], [-0.0, 2.0, 14.32], [0.0, 0.0, 15.73], [2.0, 2.0, 15.73], [-0.0, 2.0, 17.14], [2.0, -0.0, 17.14], [2.0, 2.0, 18.55], [0.0, 0.0, 18.55], [2.0, -0.0, 19.96], [-0.0, 2.0, 19.96], [2.0, 5.99, 7.26], [-0.0, 3.99, 7.26], [2.0, 3.99, 8.67], [-0.0, 5.99, 8.67], [-0.0, 3.99, 10.08], [2.0, 5.99, 10.08], [-0.0, 5.99, 11.5], [2.0, 3.99, 11.5], [2.0, 5.99, 12.91], [-0.0, 3.99, 12.91], [2.0, 3.99, 14.32], [-0.0, 5.99, 14.32], [-0.0, 3.99, 15.73], [2.0, 5.99, 15.73], [-0.0, 5.99, 17.14], [2.0, 3.99, 17.14], [2.0, 5.99, 18.55], [-0.0, 3.99, 18.55], [2.0, 3.99, 19.96], [-0.0, 5.99, 19.96], [5.99, 2.0, 7.26], [3.99, -0.0, 7.26], [5.99, -0.0, 8.67], [3.99, 2.0, 8.67], [3.99, -0.0, 10.08], [5.99, 2.0, 10.08], [3.99, 2.0, 11.5], [5.99, -0.0, 11.5], [5.99, 2.0, 12.91], [3.99, -0.0, 12.91], [5.99, -0.0, 14.32], [3.99, 2.0, 14.32], [3.99, -0.0, 15.73], [5.99, 2.0, 15.73], [3.99, 2.0, 17.14], [5.99, -0.0, 17.14], [5.99, 2.0, 18.55], [3.99, -0.0, 18.55], [5.99, -0.0, 19.96], [3.99, 2.0, 19.96], [5.99, 5.99, 7.26], [3.99, 3.99, 7.26], [5.99, 3.99, 8.67], [3.99, 5.99, 8.67], [3.99, 3.99, 10.08], [5.99, 5.99, 10.08], [3.99, 5.99, 11.5], [5.99, 3.99, 11.5], [5.99, 5.99, 12.91], [3.99, 3.99, 12.91], [5.99, 3.99, 14.32], [3.99, 5.99, 14.32], [3.99, 3.99, 15.73], [5.99, 5.99, 15.73], [3.99, 5.99, 17.14], [5.99, 3.99, 17.14], [5.99, 5.99, 18.55], [3.99, 3.99, 18.55], [5.99, 3.99, 19.96], [3.99, 5.99, 19.96], [4.38, 1.19, 33.06], [1.98, 1.99, 32.89], [3.58, 2.79, 31.16], [2.78, 0.4, 30.51], [4.38, 1.2, 28.56], [1.98, 1.99, 28.55], [3.58, 2.79, 26.57], [2.79, 0.39, 26.0], [2.78, 4.4, 24.42], [1.99, 1.99, 23.86], [3.44, 2.91, 21.9], [2.91, 0.53, 21.9], [1.19, 7.58, 33.06], [6.78, 0.4, 32.89], [0.39, 1.2, 31.16], [7.57, 6.78, 30.51], [1.18, 7.58, 28.56], [6.77, 0.4, 28.55], [0.39, 1.19, 26.57], [7.58, 6.78, 26.01], [7.56, 2.79, 24.42], [6.78, 0.4, 23.81], [0.52, 1.07, 21.9], [7.5, 6.83, 21.92], [5.98, 5.99, 33.06], [3.58, 6.78, 32.89], [5.18, 7.58, 31.16], [4.38, 5.19, 30.51], [5.97, 5.99, 28.56], [3.58, 6.79, 28.55], [5.18, 7.58, 26.57], [4.37, 5.19, 26.01], [4.39, 1.19, 24.42], [3.57, 6.79, 23.8], [5.13, 7.52, 21.93], [4.44, 5.14, 21.92], [2.78, 4.39, 33.06], [0.39, 5.19, 32.89], [1.98, 5.99, 31.16], [1.18, 3.59, 30.51], [2.78, 4.39, 28.56], [0.39, 5.19, 28.55], [1.98, 5.98, 26.57], [1.18, 3.59, 26.0], [1.19, 7.57, 24.42], [0.4, 5.18, 23.8], [1.99, 5.99, 21.32], [1.06, 3.45, 21.89], [7.57, 2.79, 33.06], [5.18, 3.59, 32.89], [6.77, 4.39, 31.16], [5.98, 1.99, 30.51], [7.57, 2.79, 28.56], [5.18, 3.59, 28.55], [6.77, 4.39, 26.57], [5.98, 1.99, 26.01], [5.98, 5.98, 24.45], [5.17, 3.58, 23.81], [6.82, 4.45, 21.94], [5.98, 2.0, 21.3]], "relaxed_positions_A": [[2.0, 2.0, 7.26], [0.0, 0.0, 7.26], [2.0, 0.0, 8.67], [0.0, 2.0, 8.67], [0.0, 0.0, 10.08], [2.0, 2.0, 10.08], [0.0, 2.0, 11.5], [2.0, 0.0, 11.5], [2.0, 2.0, 12.91], [0.0, 0.0, 12.91], [2.0, 0.0, 14.32], [0.0, 2.0, 14.32], [-0.0, 0.0, 15.72], [2.0, 2.0, 15.73], [0.0, 2.01, 17.15], [1.98, 0.0, 17.15], [2.0, 2.0, 18.6], [-0.01, 0.02, 18.52], [1.78, -0.04, 20.09], [-0.05, 2.21, 20.09], [2.0, 5.99, 7.26], [0.0, 3.99, 7.26], [2.0, 3.99, 8.67], [0.0, 5.99, 8.67], [0.0, 3.99, 10.08], [2.0, 5.99, 10.08], [0.0, 5.99, 11.5], [2.0, 3.99, 11.5], [2.0, 5.99, 12.91], [0.0, 3.99, 12.91], [2.0, 3.99, 14.32], [0.0, 5.99, 14.32], [0.0, 3.99, 15.72], [2.0, 5.99, 15.72], [-0.0, 5.99, 17.14], [2.02, 3.99, 17.15], [2.0, 5.99, 18.53], [0.03, 3.99, 18.51], [2.22, 4.04, 20.1], [0.01, 5.88, 19.98], [5.99, 2.0, 7.26], [3.99, 0.0, 7.26], [5.99, 0.0, 8.67], [3.99, 2.0, 8.67], [3.99, 0.0, 10.08], [5.99, 2.0, 10.08], [3.99, 2.0, 11.5], [5.99, 0.0, 11.5], [5.99, 2.0, 12.91], [3.99, 0.0, 12.91], [5.99, 0.0, 14.32], [3.99, 2.0, 14.32], [3.99, -0.0, 15.72], [5.99, 2.0, 15.72], [3.99, 1.98, 17.15], [5.99, 0.0, 17.14], [5.99, 2.0, 18.53], [3.96, -0.0, 18.51], [6.07, 0.01, 19.96], [4.03, 1.78, 20.1], [5.99, 5.99, 7.26], [3.99, 3.99, 7.26], [5.99, 3.99, 8.67], [3.99, 5.99, 8.67], [3.99, 3.99, 10.08], [5.99, 5.99, 10.08], [3.99, 5.99, 11.5], [5.99, 3.99, 11.5], [5.99, 5.99, 12.91], [3.99, 3.99, 12.91], [5.99, 3.99, 14.32], [3.99, 5.99, 14.32], [3.99, 3.99, 15.72], [5.99, 5.99, 15.72], [3.99, 5.99, 17.14], [5.99, 3.99, 17.14], [5.99, 5.99, 18.52], [4.0, 3.97, 18.52], [5.9, 3.99, 19.95], [3.98, 6.1, 19.97], [4.39, 1.2, 32.92], [1.99, 2.0, 32.75], [3.59, 2.79, 31.03], [2.79, 0.4, 30.38], [4.38, 1.2, 28.42], [1.99, 2.0, 28.42], [3.59, 2.79, 26.44], [2.79, 0.39, 25.89], [2.78, 4.39, 24.28], [1.99, 1.99, 23.85], [3.42, 2.89, 21.86], [2.89, 0.56, 21.85], [1.19, 7.58, 32.92], [6.78, 0.4, 32.75], [0.39, 1.2, 31.03], [7.58, 6.78, 30.38], [1.19, 7.58, 28.42], [6.78, 0.4, 28.42], [0.4, 1.2, 26.44], [7.57, 6.78, 25.85], [7.58, 2.79, 24.29], [6.78, 0.4, 23.69], [0.57, 1.1, 21.86], [7.45, 7.01, 21.68], [5.98, 5.99, 32.92], [3.59, 6.79, 32.75], [5.18, 7.58, 31.03], [4.39, 5.19, 30.38], [5.98, 5.99, 28.42], [3.59, 6.79, 28.42], [5.19, 7.58, 26.44], [4.4, 5.19, 25.85], [4.39, 1.2, 24.29], [3.59, 6.78, 23.69], [4.98, 7.48, 21.71], [4.5, 4.96, 21.68], [2.79, 4.39, 32.92], [0.4, 5.19, 32.75], [1.99, 5.99, 31.03], [1.19, 3.59, 30.38], [2.79, 4.39, 28.42], [0.39, 5.19, 28.42], [1.99, 5.99, 26.44], [1.19, 3.6, 25.89], [1.2, 7.58, 24.28], [0.39, 5.19, 23.69], [2.0, 5.99, 21.28], [1.09, 3.43, 21.84], [7.58, 2.79, 32.92], [5.19, 3.59, 32.75], [6.78, 4.39, 31.03], [5.98, 1.99, 30.38], [7.58, 2.79, 28.42], [5.18, 3.59, 28.42], [6.78, 4.39, 26.44], [5.98, 1.99, 25.87], [5.98, 5.99, 24.22], [5.19, 3.59, 23.69], [6.98, 4.49, 21.72], [5.98, 2.0, 21.29]], "largest_force_eV_per_A": 0.045}, "run_times": ["structure search with the learned potential PET-MAD and D3 (140 atoms): 193 s on 16 vCPUs (Intel Xeon).", "r²SCAN+rVV10 relaxation of a slab in our DFT code, 7 runs (60 to 140 atoms): 79 to 2,433 s each on 16 vCPUs (Intel Xeon).", "r²SCAN+rVV10 single point of a slab in our DFT code (140 atoms): 1,937 s on 60 vCPUs (Intel Xeon).", "r²SCAN+rVV10 single point of a slab in our DFT code, 4 runs (60 to 80 atoms): 42 to 195 s each on 16 vCPUs (Intel Xeon).", "r²SCAN+rVV10 relaxation of a slab in our DFT code (140 atoms): 2,527 s on 16 vCPUs (Intel Xeon).", "r²SCAN+rVV10 single point of a slab in our DFT code, 2 runs (140 atoms): 309 to 335 s each on 60 vCPUs (AMD EPYC, Intel Xeon)."]}